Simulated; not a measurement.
{"material": "Au₃In with Sn on 3 of 6 In sites", "family": "alloyed compounds of solder joints and wire bonds", "design": {"compound": "Au3In", "pad_additive": "none", "pad_percent": 10, "solder_additive": "Sn", "solder_percent": 50}, "formula": "Au6InSn", "started_from": "a measured structure of the plain compound (Zeitschrift für Metallkunde 50, 442, 1959; Crystallography Open Database 1510500)", "space_group_of_that_start": "Pmmn", "method": "r²SCAN, at 0 K, with the cell and atoms relaxed and without spin–orbit coupling", "check_against_measurements": {"summary": "For plain compounds the change of volume passed its check against diffraction, where differences between two missed by 1.6 percentage points (root mean square, 106 crystals), or 2.1 for those of Fe and Co (19). So did an additive's effect on it in alloys without Fe or Co, missing by 0.8 in 10 series. The heat was compared with calorimetry on 52 crystals, and on 11 additions, whose effects it missed by 3.7 kJ for each mole of atoms, against a bar of 2.5, and the energy above rivals is unchecked.", "properties": {"change of volume": {"bar": "missed, with an error in an additive's effect of 1.01 percentage points in alloys with Fe or Co, the only ones that missed, against a bar of 1 and 1.7 for predicting no change", "least_change_taken_as_resolved": "2.2 percentage points"}, "heat of reaction": {"bar": "missed, with an error in a change of 11 kJ for each mole of atoms, against a bar of 8 and 27 for predicting no change", "least_change_taken_as_resolved": "11.1 kJ/mol of atoms"}}}, "warnings": "The compound is in the lowest of the ordered structures that were tried, which isn't always the one that is known, and it may form only when hot or under pressure. Most measured compounds of Cu, Ni, Fe and Co give out more heat than is calculated, so a positive heat needn't mean that one doesn't form. The rivals are the elements and a list of binary compounds, calculated in the same way, with no solid solutions or ternary compounds. Phonons aren't tested.", "volume_change_on_forming_from_the_solid_elements_percent": -5.99, "heat_of_formation_kJ_per_mole_of_atoms": -8.36, "energy_above_its_rivals_kJ_per_mole_of_atoms": 3.18, "rivals_lowest_mixture_by_shares_of_the_atoms": {"Au": 0.208, "Au10In3": 0.542, "AuSn": 0.25}, "largest_move_of_an_atom_on_relaxing_angstrom": 0.08, "largest_strain_of_the_cells_shape_percent": 2.8, "passes_the_test_of_stability": true, "test_of_stability": "On relaxing, no atom moves by over 0.6 Å and the cell's shape strains by at most 12%. The crystal also lies at most 5 kJ for each mole of atoms above its rivals, or, if the compound without additives already lies above its own rivals, at most 5 kJ more than that.", "volume_cubic_angstrom_per_atom": 18.693, "density_g_per_cm3": 15.716, "structure_before_relaxing": {"cell_angstrom": [[7.1255, 0.0, 0.0], [3.26, 6.9328, 0.0], [0.6055, 1.4798, 9.1476]], "symbols": ["Au", "Au", "Au", "Au", "Au", "Au", "In", "In", "Au", "Au", "Au", "Au", "Au", "Au", "Sn", "In", "Au", "Au", "Au", "Au", "Au", "Au", "Sn", "Sn"], "fractional_positions": [[0.88667, 0.05667, 0.94333], [0.11333, 0.44333, 0.05667], [0.30533, 0.72233, 0.02767], [0.36133, 0.44433, 0.30567], [0.472, 0.389, 0.861], [0.528, 0.111, 0.139], [0.72, 0.39, 0.11], [0.28, 0.11, 0.89], [0.55333, 0.72333, 0.27667], [0.78, 0.11, 0.39], [0.972, 0.389, 0.361], [0.028, 0.111, 0.639], [0.13867, 0.05567, 0.19433], [0.19467, 0.77767, 0.47233], [0.38667, 0.05667, 0.44333], [0.94667, 0.77667, 0.22333], [0.22, 0.39, 0.61], [0.44667, 0.77667, 0.72333], [0.63867, 0.05567, 0.69433], [0.69467, 0.77767, 0.97233], [0.80533, 0.72233, 0.52767], [0.86133, 0.44433, 0.80567], [0.05333, 0.72333, 0.77667], [0.61333, 0.44333, 0.55667]]}, "structure_after_relaxing": {"cell_angstrom": [[7.0099, -0.0072, 0.0023], [3.2007, 7.023, 0.128], [0.598, 1.6666, 9.1389]], "symbols": ["Au", "Au", "Au", "Au", "Au", "Au", "In", "In", "Au", "Au", "Au", "Au", "Au", "Au", "Sn", "In", "Au", "Au", "Au", "Au", "Au", "Au", "Sn", "Sn"], "fractional_positions": [[0.89079, 0.06106, 0.94732], [0.10631, 0.4425, 0.05548], [0.30332, 0.72621, 0.02917], [0.36264, 0.44117, 0.29885], [0.46881, 0.39206, 0.86706], [0.53027, 0.10856, 0.13644], [0.71948, 0.3894, 0.11173], [0.27835, 0.11244, 0.88943], [0.56416, 0.71497, 0.27719], [0.78067, 0.10776, 0.38663], [0.97727, 0.3852, 0.3591], [0.02178, 0.11478, 0.63848], [0.14344, 0.05032, 0.19176], [0.19363, 0.77655, 0.46722], [0.38784, 0.05492, 0.44257], [0.94852, 0.77442, 0.22183], [0.22159, 0.38484, 0.61364], [0.4417, 0.78625, 0.72249], [0.63829, 0.05944, 0.70157], [0.69279, 0.77884, 0.97455], [0.81225, 0.71655, 0.52499], [0.8532, 0.45133, 0.80958], [0.05158, 0.72575, 0.77421], [0.61133, 0.44469, 0.55871]]}, "additives_sites": "One ordered arrangement, the lowest that the learned potential PET-MAD found on relaxing candidates. It also gave the starting volume.", "unused_percentage": "Where the design's additive is \"none\", nothing is added, and the percentage beside it has no effect.", "run_times": ["search of arrangements with the learned potential PET-MAD (24 atoms): 47 s on 16 vCPUs (Intel Xeon).", "r²SCAN relaxation of the cell (24 atoms): 496 s on 16 vCPUs (AMD EPYC).", "r²SCAN relaxation of the cell (24 atoms): 676 s on 60 vCPUs (AMD EPYC).", "r²SCAN bands in the DFT code (24 atoms): 66 s on 60 vCPUs (AMD EPYC)."]}